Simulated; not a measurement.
{"formula": "LiBiO2", "space_group": "P4/nmm", "property": "effective masses", "method": {"name": "r²SCAN+rVV10 without spin–orbit coupling or phonons, as the bare bands' conductivity masses, averaged over each edge's carriers at 300 K", "program": "The DFT code and BoltzTraP2 26.3.1", "known_error": "Without spin–orbit coupling, masses in compounds of Tl, Pb, Bi, Po or At can be far off, and in our tests on two lead chalcogenides were about four times the measured ones or more."}, "notes": ["A carrier's mass is the harmonic mean over directions.", "The distance to the next band is the least at one k-point, among the states within 0.1 eV of the edge.", "Spin–orbit coupling on its heavy atoms can change the masses markedly.", "Values are capped at 50 mₑ. A heavier mass is only rough, and the interpolation's noise can make it far too light.", "Coordinates of k are in the reciprocal axes of the conventional cell.", "The remaining notes are on the crystal's structure and ground state.", "A real form can lie above another if it is made at high pressure or temperature. DFT can also misrank two forms, as r²SCAN puts rutile above anatase, and hcp Co above bcc.", "The gap in r²SCAN+rVV10 is typically 20 to 30% too narrow, by our tests.", "With spin–orbit coupling a gap in r²SCAN+rVV10 is usually too narrow, so it needn't be nearer the real one than the gap without."], "values": {"electron_mass_mₑ": 0.23, "electron_masses_by_direction_mₑ": {"in the ab plane": 0.16, "along c": 1.7}, "electron_density_of_states_mass_mₑ": 0.88, "effective_density_of_conduction_states_at_300_K_per_cm3": 2.1e+19, "conduction_bottom_at": "near k = (0.47, 0, 0.02)", "distance_to_the_next_conduction_band_eV": 0.0, "hole_mass_mₑ": 0.39, "hole_masses_by_direction_mₑ": {"in the ab plane": 0.26, "along c": "over 50"}, "hole_density_of_states_mass_mₑ": 2.7, "effective_density_of_valence_states_at_300_K_per_cm3": 1.1e+20, "valence_top_at": "near k = (0.49, 0, 0.02)", "distance_to_the_next_valence_band_eV": 0.0}, "structure": {"origin_choice": 2, "cell": {"a": 3.431, "c": 9.322}, "sites": [["Li", "2a", 0.75, 0.25, 0], ["Bi", "2c", 0.25, 0.25, 0.3125], ["O", "2c", 0.25, 0.25, 0.0955], ["O", "2c", 0.25, 0.25, 0.6861]], "relaxed_in": "r²SCAN+rVV10", "starting_structure": "a calculated one from the Materials Project"}, "ground_state": {"method": "r²SCAN+rVV10", "program": "dft", "energy_above_hull_meV_per_atom": 61, "magnetic_order": "none"}, "notes_on_the_results": {"notes": ["Holes, whose edge lies at a point near k = (0.49, 0, 0.02): 0.26 mₑ in the ab plane and 67 along c, with a harmonic mean of 0.39. Their density-of-states mass, with all bands and valleys, is 2.67 mₑ. At the edge's own wavevector, the next band lies 0.03 eV lower. Among the states within 0.1 eV of the edge, that vertical distance falls to zero.", "The remaining notes are on the crystal's structure and ground state.", "The crystal lies 61 meV per atom above another structure of this formula, one from the Materials Project in space group C2/c."]}, "run_times": {"this_property": ["r²SCAN+rVV10 single point with band energies, 3 runs (8 atoms, 100 k-points): from 6 s (bands at 2 k-points) to 7 s (bands at 91 k-points) on 4 vCPUs (AMD EPYC), summing to 20 s.", "r²SCAN+rVV10 single point with band energies, 4 runs (8 atoms, 100 k-points): from 5 s (bands at 199 k-points) to 7 s (bands at 241 k-points) on 16 vCPUs (AMD EPYC), summing to 24 s.", "BoltzTraP2, band interpolation and Boltzmann transport (8 atoms, 4 bands, 567 irreducible k-points): 21 s on 4 vCPUs (Intel Xeon).", "Together these used 9.1 vCPU-minutes."]}}